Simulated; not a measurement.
{"formula": "Mn4SiO4(TeO3)Cl2", "space_group": "P2_1/m", "property": "effective masses", "method": {"name": "r²SCAN+U+rVV10 without spin–orbit coupling or phonons, as the bare bands' conductivity masses, averaged over each edge's carriers at 300 K", "program": "The DFT code and BoltzTraP2 26.3.1"}, "notes": ["The layers lie in the ab plane.", "A carrier's mass is the harmonic mean over directions.", "The distance to the next band is the least at one k-point, among the states within 0.1 eV of the edge.", "The masses are averaged over magnetic domains.", "Spin–orbit coupling on its heavy atoms can change the masses markedly.", "The moments are held in their order, which a real crystal may have lost at 300 K. Another order, even of nearly the same energy, can halve or double a heavy mass.", "Values are capped at 50 mₑ. A heavier mass is only rough, and the interpolation's noise can make it far too light.", "These masses can depend strongly on the U, and with the same U two codes differed by a quarter in one of our tests. Real carriers in such a crystal may hop as small polarons, which are left out.", "The remaining notes are on the crystal's structure and ground state.", "In our tests on oxides of divalent Mn or Ni, the gap in r²SCAN with a U was mostly too narrow, by up to 1.8 eV.", "r²SCAN+U+rVV10 can choose the wrong magnetic order, or give one to a crystal that really has none."], "caution": "Some of these results are doubtful; see the notes after them.", "structure": {"cell": {"a": 5.489, "b": 6.384, "c": 12.568, "beta": 94.25}, "sites": [["Mn", "2e", 0.0122, 0.25, 0.3313], ["Mn", "2e", 0.1446, 0.25, 0.8321], ["Mn", "4f", 0.3627, 0.0066, 0.1426], ["Si", "2e", 0.8456, 0.25, 0.0614], ["O", "2e", 0.1277, 0.25, 0.1121], ["O", "2e", 0.4844, 0.25, 0.7526], ["O", "2e", 0.8364, 0.25, 0.9302], ["O", "4f", 0.1065, 0.5446, 0.2807], ["O", "4f", 0.2895, 0.5357, 0.9036], ["Te", "2e", 0.7036, 0.25, 0.6414], ["Cl", "2e", 0.1478, 0.25, 0.5175], ["Cl", "2e", 0.5711, 0.25, 0.3254]], "relaxed_in": "r²SCAN+U+rVV10 (U = 1.7 eV on Mn)", "starting_structure": "a measured one from the Crystallography Open Database"}, "values": {"electron_mass_mₑ": 5.8, "electron_masses_by_direction_mₑ": {"along a": 2.4, "along b": 13, "normal to the ab plane": 36}, "electron_mass_within_layers_mₑ": 4.1, "electron_density_of_states_mass_mₑ": 5.3, "effective_density_of_conduction_states_at_300_K_per_cm3": 3e+20, "distance_to_the_next_conduction_band_of_its_spin_eV": 0.02, "hole_mass_mₑ": 47, "hole_masses_by_direction_mₑ": {"along a": 22, "along b": "over 50", "normal to the ab plane": "over 50"}, "hole_mass_within_layers_mₑ": 35, "hole_density_of_states_mass_mₑ": 16, "effective_density_of_valence_states_at_300_K_per_cm3": 1.7e+21, "distance_to_the_next_valence_band_of_its_spin_eV": 0.0}, "ground_state": {"method": "r²SCAN+U+rVV10", "program": "dft", "energy_above_hull_meV_per_atom": 0, "magnetic_order": "antiferromagnetic"}, "notes_on_the_results": {"notes": ["Holes: 22.4 mₑ along a, 78 along b and 150 normal to the ab plane, with a harmonic mean of 46.7. Within the layers the mass runs from 22.4 mₑ along a to 78 along b, with a harmonic mean of 34.8, or 31.0 with the heavier counted as 50. Their density-of-states mass, with all bands and valleys, is 16.4 mₑ. At the edge's own wavevector, the next band of its spin lies 0.14 eV lower. Among the states within 0.1 eV of the edge, that vertical distance falls to zero.", "The magnetic cell is twice as large as the crystal's primitive cell. That folds the bands, so the next band can be the same one, brought from another wavevector.", "The remaining notes are on the crystal's structure and ground state.", "In its magnetic order, a distortion shifts atoms by up to 0.01 Å, which is averaged out in the structure that is given."], "on_the_method": {"known_error": "We have no test on magnets or on bands as narrow as its electrons' and holes', whose masses depend strongly on the functional and the U, and whose real carriers often hop as small polarons."}}, "run_times": {"this_property": ["r²SCAN+U+rVV10 single point with band energies, 7 runs (60 atoms, 60 k-points, spin-polarised): from 2.0 min (bands at 37 k-points) to 7.5 min (bands at 160 k-points) on 16 vCPUs (AMD EPYC), summing to 36 min.", "BoltzTraP2, band interpolation and Boltzmann transport (60 atoms, 24 bands, 225 irreducible k-points): 6 s on 4 vCPUs (Intel Xeon).", "Together these used 9.6 vCPU-hours."]}}